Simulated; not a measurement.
{"formula": "Y2Zr2O5Se2", "space_group": "I4/mmm", "property": "Bader charges", "method": {"name": "r²SCAN, with Bader's analysis of the density", "program": "our DFT code", "known_error": "In our tests on over 100 crystals, our DFT code's and VASP's mean charges of an element differed by 0.01 e in the median, and by about 0.3 e at most, in perchlorates, where our DFT code's match a calculation with all the electrons."}, "notes": ["Sites are numbered by element in the order of the structure's list, and are given only where an element's atoms differ by 0.05 e or more.", "A Bader charge is not an oxidation state: in a salt it's usually smaller, and in an alloy it also counts how the atoms share the space.", "Our own script averages the atoms' charges, and gives any maximum of the density on a bond between two like atoms of a non-metal or metalloid to those atoms.", "The remaining notes are on the crystal's structure and ground state.", "The gap in r²SCAN is typically 20 to 30% too narrow, by our tests."], "values": {"mean_charges_e": {"Y": 2.1, "Zr": 2.63, "O": -1.38, "Se": -1.29}, "charges_of_unlike_sites_e": {"O1": -1.3, "O2": -1.4}, "mean_basin_volumes_Å3": {"Y": 13.6, "Zr": 11.1, "O": 16.4, "Se": 28.3}}, "structure": {"cell": {"a": 3.957, "c": 24.482}, "sites": [["Y", "4e", 0, 0, 0.3334], ["Zr", "4e", 0, 0, 0.08], ["O", "2a", 0, 0, 0], ["O", "8g", 0, 0.5, 0.1044], ["Se", "4e", 0, 0, 0.2069]], "relaxed_in": "r²SCAN", "starting_structure": "a calculated one from the Alexandria database"}, "ground_state": {"method": "r²SCAN", "program": "our DFT code", "energy_above_hull_meV_per_atom": 43, "magnetic_order": "none"}, "notes_on_the_results": {"notes": ["The basins leave out 2% of the cell, where the density is under 0.001 electrons per bohr³."]}, "run_times": {"this_property": ["Our DFT code, r²SCAN single point with Bader charges (11 atoms, 200 k-points): 13 s on 4 vCPUs (AMD EPYC)."]}}